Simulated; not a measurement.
{"formula": "C4H16Cl4N2O2Pd", "space_group": "P2_1/c", "property": "orbital make-up of the electronic states", "method": {"name": "r²SCAN+rVV10, with Löwdin's projections of the states", "program": "our DFT code", "known_error": "In our tests on 61 crystals, our DFT code and VASP agreed within 0.05 eV on a centre and 1 point on a share nine times in ten, but another choice of orbitals often changes a share by 10 to 60% of itself, and typically moves a centre by 0.1 eV, or by 0.3 for an early metal's d and 0.7 for a metal's p."}, "notes": ["Our DFT code projects the states on free atoms' orbitals, made orthogonal by Löwdin's method, and our own script averages over energy, so counts and shares are approximate.", "A shell's centre is the mean energy of the middle 80% of its filled states, over all its element's atoms, and its marks are the means around their 10% and 90% points. Its count includes its share of the bonds, so a formally empty shell has one too.", "Energies are from the valence-band top, and states are counted down to −12 eV. A shell may have gaps between its marks, so its centre is a mean and needn't be a level. Weight in a distant band can pull a mark far out, and the centre too.", "The shares of the highest filled and the lowest empty state are means over any states that are degenerate with them. Those within 0.3 eV can differ, since a flatter band nearby can outweigh that state.", "The rest of the states lies in shells that aren't named, such as most elements' outer s, or in no orbital, as between the atoms. Most metals' empty p shells aren't projected on, so their neighbours' counts and shares take in part of that weight.", "The remaining notes are on the crystal's structure and ground state.", "Another structure of this formula may hold other molecules, as an isomer does, and then isn't a form of the same compound.", "In a crystal of molecules, the gap in r²SCAN+rVV10 was typically 35 to 45% narrower than by G₀W₀ in our tests."], "caution": "Some of these results are doubtful; see the notes after them.", "structure": {"cell": {"a": 8.564, "b": 6.859, "c": 10.84, "beta": 111.76}, "sites": [["N", "4e", 0.3268, 0.0173, 0.4162], ["H", "4e", 0.1527, 0.5938, 0.1445], ["H", "4e", 0.1921, 0.1268, 0.6503], ["H", "4e", 0.2337, 0.0212, 0.3233], ["H", "4e", 0.2702, 0.0269, 0.4866], ["H", "4e", 0.3235, 0.711, 0.4239], ["H", "4e", 0.3763, 0.1825, 0.919], ["H", "4e", 0.4627, 0.6877, 0.8534], ["H", "4e", 0.4963, 0.1676, 0.3529], ["Pd", "2a", 0, 0, 0], ["C", "4e", 0.4149, 0.674, 0.9332], ["C", "4e", 0.4463, 0.182, 0.4313], ["O", "4e", 0.2295, 0.4986, 0.1312], ["Cl", "4e", 0.0128, 0.1759, 0.8209], ["Cl", "4e", 0.2856, 0.0309, 0.1119]], "relaxed_in": "r²SCAN+rVV10", "starting_structure": "a measured one from the Crystallography Open Database"}, "values": {"filled_shells": {"N 2p": {"electrons_per_atom": 3.6, "centre_eV": -7.7, "lower_mark_eV": -11.0, "upper_mark_eV": -3.7}, "H 1s": {"electrons_per_atom": 0.5, "centre_eV": -6.38, "lower_mark_eV": -10.2, "upper_mark_eV": -3.6}, "Pd 4d": {"electrons_per_atom": 8.8, "centre_eV": -1.41, "lower_mark_eV": -4.1, "upper_mark_eV": -0.1}, "C 2p": {"electrons_per_atom": 2.9, "centre_eV": -5.66, "lower_mark_eV": -9.3, "upper_mark_eV": -3.6}, "O 2p": {"electrons_per_atom": 5.0, "centre_eV": -4.38, "lower_mark_eV": -7.9, "upper_mark_eV": -2.0}, "Cl 3p": {"electrons_per_atom": 5.5, "centre_eV": -2.1, "lower_mark_eV": -4.0, "upper_mark_eV": -0.5}}, "shares_within_0.3_eV_of_the_valence_band_top_percent": {"Pd 4d": 60, "Cl 3p": 37, "O 2p": 1, "the rest": 2}, "shares_within_0.3_eV_of_the_conduction_band_bottom_percent": {"Cl 3p": 48, "Pd 4d": 45, "H 1s": 1, "the rest": 6}, "shares_of_the_highest_filled_state_percent": {"Pd 4d": 54, "Cl 3p": 44, "O 2p": 1, "the rest": 1}, "shares_of_the_lowest_empty_state_percent": {"Cl 3p": 48, "Pd 4d": 45, "H 1s": 1, "C 2p": 1, "the rest": 6}}, "ground_state": {"method": "r²SCAN+rVV10", "program": "our DFT code", "energy_above_hull_meV_per_atom": 90, "magnetic_order": "none"}, "notes_on_the_results": {"notes": ["What a shell has below the lowest energy that is counted, as in the 2s bands of N, O and F, is left out, so its count can be short. That limit may run through a band here, so the marks and centres of N 2p and H 1s may depend on it.", "The remaining notes are on the crystal's structure and ground state.", "Another structure of this formula, a measured one (COD 2228494) in space group P2_1/c too but with its atoms arranged differently, lies 13 meV per atom above the crystal."]}, "run_times": {"this_property": ["Our DFT code, r²SCAN+rVV10 single point with density of states (58 atoms, 48 k-points, 336-point k-mesh for the density of states): 2.5 min on 16 vCPUs (Intel Xeon)."]}}